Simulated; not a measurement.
{"formula": "NiIn2Se4", "space_group": "P1", "property": "orbital make-up of the electronic states", "method": {"name": "r²SCAN+rVV10, with Löwdin's projections of the states", "program": "our DFT code", "known_error": "In our tests on 61 crystals, our DFT code and VASP agreed within 0.05 eV on a centre and 1 point on a share nine times in ten, but another choice of orbitals often changes a share by 10 to 60% of itself, and typically moves a centre by 0.1 eV, or by 0.3 for an early metal's d and 0.7 for a metal's p."}, "notes": ["Our DFT code projects the states on free atoms' orbitals, made orthogonal by Löwdin's method, and our own script averages over energy, so counts and shares are approximate.", "A shell's centre is the mean energy of the middle 80% of its filled states, over all its element's atoms, and its marks are the means around their 10% and 90% points. Its count includes its share of the bonds, so a formally empty shell has one too.", "Energies are from the valence-band top, and states are counted down to −12 eV, or −17 for In 5s, In 5p and Se 4p. A shell may have gaps between its marks, so its centre is a mean and needn't be a level. Weight in a distant band can pull a mark far out, and the centre too.", "The shares of the highest filled and the lowest empty state are means over any states that are degenerate with them. Those within 0.3 eV can differ, since a flatter band nearby can outweigh that state.", "The rest of the states lies in shells that aren't named, such as most elements' outer s, or in no orbital, as between the atoms. Most metals' empty p shells aren't projected on, so their neighbours' counts and shares take in part of that weight.", "These states are calculated without spin–orbit coupling, which would split In 5p and Se 4p.", "The remaining notes are on the crystal's structure and ground state.", "Without a U, the gap in r²SCAN+rVV10 of a compound with moments on an open d shell can be several times too narrow.", "r²SCAN+rVV10 can choose the wrong magnetic order, or give one to a crystal that really has none."], "structure": {"cell": {"a": 5.506, "b": 5.706, "c": 6.931, "alpha": 67.49, "beta": 66.91, "gamma": 89.94}, "sites": [["Ni", "1a", 0, 0, 0], ["In", "1a", 0.4731, 0.492, 0.0034], ["In", "1a", 0.7101, 0.2314, 0.5074], ["Se", "1a", 0.0836, 0.6388, 0.271], ["Se", "1a", 0.302, 0.3971, 0.7334], ["Se", "1a", 0.5859, 0.0695, 0.2492], ["Se", "1a", 0.8863, 0.8656, 0.7539]], "relaxed_in": "r²SCAN+rVV10", "starting_structure": "a calculated one from the Open Quantum Materials Database"}, "values": {"filled_shells": {"Ni 3d": {"electrons_per_atom": 8.5, "centre_eV": -2.71, "lower_mark_eV": -4.3, "upper_mark_eV": -1.0}, "In 5s": {"electrons_per_atom": 1.0, "centre_eV": -6.27, "lower_mark_eV": -12.6, "upper_mark_eV": -3.4}, "In 5p": {"electrons_per_atom": 1.6, "centre_eV": null, "lower_mark_eV": null, "upper_mark_eV": -1.6}, "Se 4p": {"electrons_per_atom": 4.6, "centre_eV": -2.8, "lower_mark_eV": -5.4, "upper_mark_eV": -0.9}}, "shares_within_0.3_eV_of_the_valence_band_top_percent": {"Se 4p": 65, "Ni 3d": 28, "In 5p": 3, "In 5s": 1, "the rest": 4}, "shares_within_0.3_eV_of_the_conduction_band_bottom_percent": {"Ni 3d": 63, "Se 4p": 25, "In 5p": 4, "In 5s": 2, "the rest": 6}, "shares_of_the_highest_filled_state_percent": {"Se 4p": 70, "Ni 3d": 24, "In 5p": 3, "the rest": 3}, "shares_of_the_lowest_empty_state_percent": {"Ni 3d": 66, "Se 4p": 17, "In 5p": 9, "In 5s": 1, "the rest": 7}}, "ground_state": {"method": "r²SCAN+rVV10", "program": "our DFT code", "energy_above_hull_meV_per_atom": 51, "magnetic_order": "antiferromagnetic"}, "notes_on_the_results": {"notes": ["Part of In 5p lies far down, among the s bands, which pull its lower mark down to −13.1 eV, and can pull its centre too, which comes out at −5.52 eV, so neither is given as a value.", "The remaining notes are on the crystal's structure and ground state.", "The crystal's relaxation began in space group I-4 with 7 atoms in the primitive cell, and didn't keep that symmetry."]}, "run_times": {"this_property": ["Our DFT code, r²SCAN+rVV10 single point with density of states (14 atoms, 90 k-points, 594-point k-mesh for the density of states, spin-polarised): 3.2 min on 16 vCPUs (AMD EPYC)."]}}